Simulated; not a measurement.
{"formula": "Eu2(CN2)Cl2", "space_group": "C2/m", "property": "magnetocrystalline anisotropy and orbital moments", "method": {"name": "r²SCAN with spin–orbit coupling, in the projected form, by second variation, and then self-consistently", "program": "dft", "known_error": "On insulators of Gd and Eu in our tests, the results that passed our checks missed the measured anisotropy by up to 0.4 meV for each such atom. r²SCAN has no unique form for spins that can tilt. On 60 random magnets with small cells, in the DFT code but with older PAW data and coarser k-meshes, the spin–orbit part in its multicollinear form, which we trust less, differed from the projected form's by a median of 21%, and had the other sign for 6."}, "notes": ["A half-filled f shell has next to no orbital moment, so its own anisotropy is small. In our tests on gadolinium and on compounds of it and of europium, the results that passed our checks missed the measured anisotropy by up to 0.4 meV for each such atom in insulators, in r²SCAN, and by up to 1.8 in metals, in PBEsol. Semilocal functionals put europium's filled f levels too high, so where they come near the Fermi level the miss can be larger. In our tests on its compounds they mostly came so near that no result passed them.", "The anisotropy is for 0 K, and includes the dipolar energy. We haven't tested the orbital moments against measurements.", "The remaining notes are on the crystal's structure and ground state.", "r²SCAN can make the volume of a compound of divalent Eu 5% too small.", "r²SCAN puts europium's filled 4f states too high, so the real gap may be much wider than r²SCAN's.", "r²SCAN can choose the wrong magnetic order, or give one to a crystal that really has none."], "caution": "Some of these results are doubtful; see the notes after them.", "values": {"anisotropy_constant_MJ_per_m3": 0.23, "anisotropy_energy_meV_per_magnetic_atom": 0.1, "easy_axis": "[1 0 0.35]", "hard_axis": "[−0.09 0 1]", "direction_is_clear_of_the_known_error": false, "spin_magnetisation_T": 1.14, "orbital_moments_μB": {"spins along [1 0 0.35]": {"Eu": -0.012}, "spins along b": {"Eu": -0.01}}}, "structure": {"cell": {"a": 9.626, "b": 4.192, "c": 7.188, "beta": 98.31}, "sites": [["Eu", "4i", 0.3185, 0, 0.23], ["C", "2a", 0, 0, 0], ["N", "4i", 0.1158, 0, 0.9466], ["Cl", "4i", 0.3714, 0, 0.6501]], "relaxed_in": "r²SCAN", "starting_structure": "a measured one from the Crystallography Open Database"}, "ground_state": {"method": "r²SCAN", "program": "dft", "energy_above_hull_meV_per_atom": 0, "magnetic_order": "ferromagnetic"}, "notes_on_the_results": {"notes": ["Spin–orbit coupling is added to the collinear state by second variation, and then self-consistently. In r²SCAN the spin moments within atomic spheres are Eu 6.78 μB. Without spin–orbit coupling, and on a rough k-mesh, the gap is about 1.2 eV. With the coupling, the narrowest in the self-consistent runs is 0.94 eV.", "The easiest direction comes out as [1 0 0.35]. Spins along b cost 0.103 meV per magnetic atom more, and along [−0.09 0 1], the hardest, 0.127. The barrier between the first two is K = 0.230 MJ/m³, to within about 0.003 from the k-points and their smearing. K is less than semilocal functionals can miss by for half-filled f shells, so which direction is easier isn't settled.", "In meV per magnetic atom, the energy along b less that along [1 0 0.35] is made of +0.145 from spin–orbit coupling in second variation, +0.005 from making it self-consistent and −0.048 from the dipolar fields between the atoms (without a sample's shape). Half the change in each element's spin–orbit energy is Eu +0.151, C +0.002, N +0.001, Cl −0.002. That splits what two elements cause together equally between them, and would add up to the first part if second order were exact.", "Orbital moments are means over a site's atoms, projected on orthogonalised (Löwdin) atomic orbitals, in second variation, and positive where parallel to the atom's spin.", "The anisotropy field 2|K|/M would be 0.51 T and the hardness 0.47, but no field, magnetic hardness or energy product is given as a value, since K's sign isn't settled.", "The dipolar part is summed over the spin density of the run without spin–orbit coupling. It leaves out each atom's field on itself, taking an atom to be all the points that lie nearest to it. With touching spheres as the atoms, it would be −0.047 meV per magnetic atom, in place of −0.048.", "In its projected form, r²SCAN sees the spin density only along the direction that is being tested, so a tilt of the spins away from that direction has no exchange field.", "The finest k-mesh has 576 points, with a smearing of 0.05 eV. The directions are compared by their free energies at that smearing. The PAW data and the cutoff, of 561 eV, are the defaults of the DFT code."]}, "run_times": {"this_property": ["r²SCAN single point (7 atoms, 72 k-points, spin-polarised): 10 s on 8 vCPUs (Intel Xeon).", "NumPy and SciPy, dipolar sum over the spin density: 3 s on 8 vCPUs (Intel Xeon).", "r²SCAN single point with force-theorem magnetic anisotropy, continued from the converged state (7 atoms, 72 k-points, 576-point k-mesh for the non-self-consistent bands, spin-polarised): 65 s on 8 vCPUs (Intel Xeon).", "r²SCAN+SOC single point, 4 runs (7 atoms, 576 k-points, non-collinear): 1.9 to 2.1 min each on 8 vCPUs (Intel Xeon), summing to 7.8 min.", "Together these used 72 vCPU-minutes."]}}